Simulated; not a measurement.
{"formula": "Rb2CoF6", "space_group": "Fm-3m", "property": "electric field gradients and quadrupole couplings", "method": {"name": "r²SCAN+U (U = 2.3 eV on Co)", "program": "dft", "known_error": "In our tests on 74 crystals, none a known magnet or with a U, 83 quadrupole couplings lay typically 10% from the measured ones, but small ones can be far off, and in four salts with nearly degenerate d orbitals Fe's Mössbauer splittings were mostly 1.6 to 3 times too large."}, "notes": ["The gradients are for atoms at rest. Vzz is the tensor's principal value of largest size. A coupling is the size of eQVzz/h, for the isotope's tabulated quadrupole moment Q (Stone, IAEA, INDC(NDS)-0833, 2021).", "The gradients are those of the magnetic state, whose order, uneven filling of the orbitals or slight distortion can give a site a gradient or an asymmetry that the structure's symmetry forbids. Where it makes a site's atoms differ, the largest is given. An NQR line leaves out the hyperfine field of that order, which would split it.", "The remaining notes are on the crystal's structure and ground state.", "In our tests on five chlorides and bromides, the gap in r²SCAN with a U was up to 1.5 eV too narrow. We have tested no fluoride, whose gap may be several eV too narrow.", "r²SCAN+U can choose the wrong magnetic order, or give one to a crystal that really has none.", "With a U, an order of the d orbitals can distort a crystal far more than it really does."], "caution": "The crystal's structure or ground state is in some doubt; see the notes after the results.", "values": {"sites": {"Rb": {"Vzz_1e21_V_per_m2": 0.33, "asymmetry": 0.0, "isotope": "87Rb", "quadrupole_coupling_size_MHz": 1.05, "highest_NQR_line_MHz": 0.525}, "Co": {"Vzz_1e21_V_per_m2": 14.7, "asymmetry": 0.0, "isotope": "59Co", "quadrupole_coupling_size_MHz": 149, "highest_NQR_line_MHz": 31.9}, "F": {"Vzz_1e21_V_per_m2": 17.8, "asymmetry": 0.15, "Vzz_axis": "along ⟨100⟩ (towards a neighbouring Co)"}}}, "structure": {"cell": {"a": 8.422}, "sites": [["Rb", "8c", 0.25, 0.25, 0.25], ["Co", "4a", 0, 0, 0], ["F", "24e", 0.2125, 0, 0]], "relaxed_in": "r²SCAN+U (U = 2.3 eV on Co)", "starting_structure": "a calculated one from the Materials Project"}, "ground_state": {"method": "r²SCAN+U", "program": "dft", "energy_above_hull_meV_per_atom": 0, "magnetic_order": "ferromagnetic", "kind_of_order_is_decided_in_this_method": false}, "notes_on_the_results": {"notes": ["By Löwdin's projections, F's p orbital along the axis of Vzz holds 1.69 electrons, and the two across it 1.96 each on average. These counts move charge from anions to cations, so they compare only between sites with like neighbours, and to about 0.03 electron. In our tests such counts followed large changes of a gradient, but not always those of about 10%.", "The remaining notes are on the crystal's structure and ground state.", "The crystal's relaxation began in space group I4/mmm with 9 atoms in the primitive cell, and ended within 0.03 Å of the higher symmetry of space group Fm-3m.", "The magnetic order is undecided, since the lowest states are too close to rank with confidence.", "The electrons with a U may settle in several states, and this is the lowest that a search found in this cell."]}, "run_times": {"this_property": ["r²SCAN+U single point with electric field gradients (9 atoms, 320 k-points, spin-polarised): 24 s on 4 vCPUs (AMD EPYC).", "r²SCAN+U single point (9 atoms, 320 k-points, spin-polarised): 24 s on 4 vCPUs (AMD EPYC).", "Together these used 3.2 vCPU-minutes."]}}